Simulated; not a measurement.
{"formula": "CoTeSe2", "space_group": "C2/m", "property": "plasma frequency and Fermi velocity", "method": {"name": "r²SCAN", "program": "The DFT code and BoltzTraP2 26.3.1", "known_error": "In our tests on 28 metals, its plasma frequencies missed the measured ones by 13% in the median and were mostly too high, most of all in the magnets Fe and FeSn, at 1.7 and 2.6 times the measured."}, "notes": ["BoltzTraP2 interpolated the bands from 1769 irreducible k-points. The sums over the Fermi surface are at 300 K, without spin–orbit coupling. The plasma frequency is Drude's, unscreened. All electrons are taken to have one mean free path λ, which isn't calculated. Correlations that make electrons heavier are left out."], "structure": {"cell": {"a": 6.164, "b": 3.584, "c": 8.247, "beta": 105.13}, "sites": [["Co", "2a", 0, 0, 0], ["Te", "2d", 0, 0.5, 0.5], ["Se", "4i", 0.3863, 0, 0.1505]], "relaxed_in": "r²SCAN", "starting_structure": "a calculated one from the Alexandria database"}, "values": {"plasma_frequency_eV": 3.98, "rms_fermi_velocity_1e5_m_per_s": 5.85, "resistivity_times_mean_free_path_1e-16_ohm_m2": 20.3, "lowest_plasma_frequency_eV": 2.32, "highest_plasma_frequency_eV": 4.67, "resistivity_times_mean_free_path_along_best_axis_1e-16_ohm_m2": 15.6, "resistivity_times_mean_free_path_along_worst_axis_1e-16_ohm_m2": 42.3}, "ground_state": {"method": "r²SCAN", "program": "dft", "energy_above_hull_meV_per_atom": 100, "magnetic_order": "none"}, "notes_on_the_results": {"notes": ["The plasma frequency is 4.67 eV along a, 4.51 along b and 2.32 normal to the ab plane, with a root mean square of 3.98. On their own k-mesh, these sums have 0.39 states per eV and atom at the Fermi level.", "The resistivity times λ is 15.6 × 10⁻¹⁶ Ω m² at 2° from a, 16.7 along b and 42.3 at 2° from the normal to the ab plane, with a harmonic mean of 20.3."]}, "run_times": {"this_property": ["r²SCAN single point with band energies, 3 runs (4 atoms, 540 k-points): from 25 s to 32 s (both of those: bands at 320 k-points) on 4 vCPUs (Intel Xeon), summing to 86 s.", "r²SCAN single point with band energies, 2 runs (4 atoms, 540 k-points): 17 s (bands at 604 k-points) and 29 s (bands at 1,769 k-points) on 16 vCPUs (Intel Xeon).", "BoltzTraP2, band interpolation and Boltzmann transport, 3 runs (4 atoms, 3 bands): from 8 s (231 irreducible k-points) to 24 s (1,769 irreducible k-points) on 4 vCPUs (AMD EPYC), summing to 41 s.", "Together these used 21 vCPU-minutes."]}}